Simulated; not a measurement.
{"formula": "LiHgNpO5", "space_group": "C2/c", "property": "refractive index and optical absorption", "method": {"name": "r²SCAN by independent particles, moved to HSE06's gap, without excitons, local fields, phonons or spin–orbit coupling", "program": "dft", "known_error": "In our tests on 54 crystals with direct gaps over 1.2 eV, it missed the refractive index measured below the gap by 3% on average, while Abbe numbers were about a quarter too high, and absorption near the edge was often only half the measured."}, "notes": ["The onsets share the error of HSE06's gap. In our three tests on gaps that end in an empty f level, HSE06 without spin–orbit coupling lay 0 to 1.1 eV above the measured optical gap.", "Coordinates of k are in the reciprocal axes of the conventional cell.", "The remaining notes are on the crystal's structure and ground state.", "Where empty 5f levels set the gap, that in r²SCAN can be far narrower than a hybrid functional's, and we haven't tested it against measurement.", "With spin–orbit coupling a gap in r²SCAN is usually too narrow, so it needn't be nearer the real one than the gap without."], "caution": "Some of these results are doubtful; see the notes after them.", "structure": {"cell": {"a": 6.449, "b": 10.279, "c": 7.726, "beta": 112}, "sites": [["Li", "4e", 0, 0.0372, 0.25], ["Hg", "4e", 0, 0.4315, 0.25], ["Np", "4c", 0.25, 0.25, 0], ["O", "4e", 0, 0.6835, 0.25], ["O", "8f", 0.0416, 0.1669, 0.0672], ["O", "8f", 0.2312, 0.4285, 0.1346]], "relaxed_in": "r²SCAN", "starting_structure": "a calculated one from the Alexandria database"}, "values": {"refractive_index_at_long_wavelengths": 2.14, "electronic_permittivity": 4.6, "refractive_index_at_589_nm": 2.26, "refractive_index_at_589_nm_by_polarisation": {"along b": 2.17, "at 3° from a": 2.27, "nearly perpendicular to the ab plane": 2.34}, "birefringence_at_long_wavelengths": 0.135, "birefringence_at_589_nm": 0.172, "abbe_number": null, "onset_of_direct_absorption_at_1_per_μm_eV": 2.78, "onset_above_band_gap_eV": 0.11, "onset_of_direct_absorption_at_10_per_μm_eV": 3.36, "direct_absorption_at_589_nm_per_μm": 0, "efficiency_of_an_ideal_solar_cell_0.5_μm_thick_by_direct_absorption_percent": 6.3}, "ground_state": {"method": "r²SCAN", "program": "dft", "energy_above_hull_meV_per_atom": 34, "magnetic_order": "none"}, "notes_on_the_results": {"notes": ["Every transition is moved up by 1.47 eV, which makes the least direct gap 2.68 eV, as in HSE06. That is also its band gap, to within 0.02 eV.", "The transition across r²SCAN's least direct gap, at a point near k = (0.15, 1, −0.19), is forbidden or nearly so: its Kane energy 2|p|²/m is under 0.01 eV. No transition at that point up to 3.0 eV higher has a mean Kane energy of 1 eV.", "Some polarisation reaches 1 per μm at 2.76 eV, and at 3.05 eV all of them do, a spread of 0.29 eV. The first polarisation lies along b and the last at 51° from a, 90° apart. In between, the strongest absorption falls back to 0.96 per μm, at 3.00 eV.", "Up to 10 eV, the mean ε₂, smoothed by 0.1 eV, has 6 peaks, of which the lowest in energy and the most prominent are 3.7 at 3.5 eV, 3.8 at 4.1 eV, 4.1 at 6.9 eV and 4.2 at 7.8 eV.", "The mean index rises by 0.1216 from 656 to 486 nm, for an Abbe number of 10.4, which doesn't count, since the crystal absorbs at or near those wavelengths.", "Sunlight (AM1.5G) offers 4.3 mA/cm² above the band gap of 2.67 eV, of which a film 500 nm thick on a mirror, with no reflection at its front, absorbs 2.9. With only the radiative loss of a perfect absorber with that gap, a film's efficiency would be 6.3%. That is as uncertain as the absorption near the edge.", "The shift exceeds the gap that it corrects, so the strength of the absorption near the edge is uncertain. With an empty 5f shell, the real absorption can begin far under HSE06's gap. UO₃'s begins about 1 eV under it (Wei et al., Chem. Sci. 16, 6744, 2025), and uranyl salts absorb from 2.5 eV (Skrodzki et al., Sci. Rep. 8, 11629, 2018), though our HSE06 gives UO₂F₂ a gap of 5.0 eV. If p, d or f levels of Hg and Np form a band edge, spin–orbit coupling mixes them, which can brighten a weak or forbidden transition, though not one that parity forbids, and can shrink the spread between polarisations. r²SCAN misplaces the f levels of Np, so the transitions from or to them are unreliable.", "Spin–orbit coupling, which is left out, narrows the least direct gap by 0.39 eV, and may move the onsets by as much. A solar cell's efficiency could be far from this one."]}, "run_times": {"this_property": ["HSE06 single point with band energies (16 atoms, 63 k-points, bands at 6 k-points): 2.9 min on 16 vCPUs (Intel Xeon).", "r²SCAN single point with independent-particle optics, 2 runs (16 atoms, 63 k-points): 29 s (1 k-point for the optics, 46 empty bands) and 7.9 min (75 empty bands, k·p interpolation between the k-points) on 4 vCPUs (Intel Xeon).", "Together these used 80 vCPU-minutes."]}}